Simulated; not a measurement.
{"formula": "La3SbS6", "space_group": "Cmc2_1", "property": "effective masses", "method": {"name": "r²SCAN+rVV10 without spin–orbit coupling or phonons, as the bare bands' conductivity masses, averaged over each edge's carriers at 300 K", "program": "The DFT code and BoltzTraP2 26.3.1", "known_error": "We have no test on bands as narrow as its holes', whose masses depend strongly on the functional, and whose real carriers often hop as small polarons, while in our tests the electrons' masses of 12 semiconductors were 8% off HSE06's."}, "notes": ["A carrier's mass is the harmonic mean over directions.", "The distance to the next band is the least at one k-point, among the states within 0.1 eV of the edge.", "Spin–orbit coupling on its heavy atoms can change the masses markedly.", "Coordinates of k are in the reciprocal axes of the conventional cell.", "The remaining notes are on the crystal's structure and ground state.", "The gap in r²SCAN+rVV10 is typically 20 to 30% too narrow, by our tests."], "values": {"electron_mass_mₑ": 1.3, "electron_masses_by_direction_mₑ": {"along b": 0.94, "along a": 1.2, "along c": 2.2}, "electron_density_of_states_mass_mₑ": 2.0, "effective_density_of_conduction_states_at_300_K_per_cm3": 7.2e+19, "conduction_bottom_at": "near k = (0, 0, 0.24)", "distance_to_the_next_conduction_band_eV": 0.28, "hole_mass_mₑ": 3.3, "hole_masses_by_direction_mₑ": {"along c": 1.9, "along b": 5.0, "along a": 5.7}, "hole_density_of_states_mass_mₑ": 5.9, "effective_density_of_valence_states_at_300_K_per_cm3": 3.6e+20, "valence_top_at": "near k = (0.07, 1, 0.22)", "distance_to_the_next_valence_band_eV": 0.29}, "structure": {"cell": {"a": 11.065, "b": 13.846, "c": 7.078}, "sites": [["La", "4a", 0, 0.0998, 0], ["La", "8b", 0.186, 0.3979, 0.0814], ["Sb", "4a", 0, 0.326, 0.6091], ["S", "4a", 0, 0.2699, 0.2306], ["S", "4a", 0, 0.4849, 0.8358], ["S", "8b", 0.162, 0.2412, 0.7846], ["S", "8b", 0.1638, 0.024, 0.2892]], "relaxed_in": "r²SCAN+rVV10", "starting_structure": "a calculated one from the Alexandria database"}, "ground_state": {"method": "r²SCAN+rVV10", "program": "dft", "energy_above_hull_meV_per_atom": 49, "magnetic_order": "none"}, "run_times": {"this_property": ["r²SCAN+rVV10 single point with band energies, 6 runs (20 atoms, 16 k-points): from 20 s (bands at 24 k-points) to 2.2 min (bands at 320 k-points) on 16 vCPUs (AMD EPYC), summing to 8.0 min.", "r²SCAN+rVV10 single point with band energies (20 atoms, 16 k-points, bands at 2 k-points): 24 s on 4 vCPUs (AMD EPYC).", "BoltzTraP2, band interpolation and Boltzmann transport (20 atoms, 4 bands, 514 irreducible k-points): 7 s on 4 vCPUs (Intel Xeon).", "Together these used 2.2 vCPU-hours."]}}